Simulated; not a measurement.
{"formula": "Sr4Co3C5", "space_group": "P-1", "property": "Bader charges", "method": {"name": "r²SCAN, with Bader's analysis of the density", "program": "our DFT code", "known_error": "In our tests on over 100 crystals, our DFT code's and VASP's mean charges of an element differed by 0.01 e in the median, and by about 0.3 e at most, in perchlorates, where our DFT code's match a calculation with all the electrons."}, "notes": ["Sites are numbered by element in the order of the structure's list, and are given only where an element's atoms differ by 0.05 e or more.", "A Bader charge is not an oxidation state: in a salt it's usually smaller, and in an alloy it also counts how the atoms share the space.", "Our own script averages the atoms' charges, and gives any maximum of the density on a bond between two like atoms of a non-metal or metalloid to those atoms.", "The remaining notes are on the crystal's structure and ground state.", "r²SCAN puts the magnetic metals Cr, Fe and Co too low in energy beside many of their compounds, so one that has been made can seem unstable, most of all where that element is among its competing phases.", "r²SCAN can choose the wrong magnetic order, or give one to a crystal that really has none."], "caution": "The crystal's structure or ground state is in some doubt; see the notes after the results.", "values": {"mean_charges_e": {"Sr": 1.4, "Co": -0.13, "C": -1.04}, "charges_of_unlike_sites_e": {"Co1": 0.0, "Co2": -0.19, "C1": -1.42, "C2": -0.89, "C3": -1.01}, "mean_basin_volumes_Å3": {"Sr": 19.4, "Co": 20.0, "C": 15.7}}, "structure": {"cell": {"a": 3.86, "b": 5.971, "c": 10.243, "alpha": 99.72, "beta": 99.04, "gamma": 107.83}, "sites": [["Sr", "2i", 0.3126, 0.2027, 0.4004], ["Sr", "2i", 0.4331, 0.6702, 0.1616], ["Co", "1a", 0, 0, 0], ["Co", "2i", 0.2615, 0.7721, 0.8425], ["C", "1d", 0.5, 0, 0], ["C", "2i", 0.0507, 0.7051, 0.3846], ["C", "2i", 0.0901, 0.5055, 0.699]], "relaxed_in": "r²SCAN", "starting_structure": "a calculated one, made by putting other elements into a structure from the Materials Project or the Crystallography Open Database and relaxing it with the learned potential PET-OMat"}, "ground_state": {"method": "r²SCAN", "program": "our DFT code", "energy_above_hull_meV_per_atom": 57, "magnetic_order": "antiferromagnetic"}, "notes_on_the_results": {"notes": ["The remaining notes are on the crystal's structure and ground state.", "The crystal's relaxation began in space group C2/m with 12 atoms in the primitive cell, and didn't keep that symmetry.", "Against the structure on which the magnetic orders were first compared, the lowest one's relaxation strains the crystal by up to 2.2% and shifts atoms by up to 0.18 Å.", "Calculated moments can open a gap as narrow as this crystal's in one that is really a metal, as r²SCAN's do in TaSe₂, though a real gap may also be wider."]}, "run_times": {"this_property": ["Our DFT code, r²SCAN single point with Bader charges (24 atoms, 120 k-points, spin-polarised): 1.8 min on 16 vCPUs (Intel Xeon)."]}}